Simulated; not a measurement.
{"formula": "CuAuSb3", "space_group": "P-6c2", "property": "Bader charges", "method": {"name": "r²SCAN, with Bader's analysis of the density", "program": "our DFT code", "known_error": "In our tests on over 100 crystals, our DFT code's and VASP's mean charges of an element differed by 0.01 e in the median, and by about 0.3 e at most, in perchlorates, where our DFT code's match a calculation with all the electrons."}, "notes": ["A Bader charge is not an oxidation state: in a salt it's usually smaller, and in an alloy it also counts how the atoms share the space.", "Our own script averages the atoms' charges, and gives any maximum of the density on a bond between two like atoms of a non-metal or metalloid to those atoms.", "Electrons between the atoms, as in an electride, count as an atom's unless the density has a maximum there.", "The values leave out spin–orbit coupling."], "values": {"mean_charges_e": {"Cu": -0.07, "Au": -0.44, "Sb": 0.17}, "mean_basin_volumes_Å3": {"Cu": 14.2, "Au": 21.9, "Sb": 25.7}}, "structure": {"cell": {"a": 6.934, "c": 5.434}, "sites": [["Cu", "2a", 0, 0, 0], ["Au", "2c", "1/3", "2/3", 0], ["Sb", "6k", 0.3649, 0.0579, 0.25]], "relaxed_in": "r²SCAN", "starting_structure": "a calculated one from the Alexandria database"}, "ground_state": {"method": "r²SCAN", "program": "our DFT code", "energy_above_hull_meV_per_atom": 136, "magnetic_order": "none"}, "run_times": {"this_property": ["Our DFT code, r²SCAN single point with Bader charges (10 atoms, 441 k-points): 98 s on 4 vCPUs (Intel Xeon)."]}}